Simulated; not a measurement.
{"formula": "ScIrAl5", "space_group": "P4/mmm", "property": "orbital make-up of the electronic states", "method": {"name": "r²SCAN, with Löwdin's projections of the states", "program": "our DFT code", "known_error": "In our tests on 61 crystals, our DFT code and VASP agreed within 0.05 eV on a centre and 1 point on a share nine times in ten, but another choice of orbitals often changes a share by 10 to 60% of itself, and typically moves a centre by 0.1 eV, or by 0.3 for an early metal's d and 0.7 for a metal's p."}, "notes": ["Our DFT code projects the states on free atoms' orbitals, made orthogonal by Löwdin's method, and our own script averages over energy, so counts and shares are approximate.", "A shell's centre is the mean energy of the middle 80% of its filled states, over all its element's atoms, and its marks are the means around their 10% and 90% points. Its count includes its share of the bonds, so a formally empty shell has one too.", "Energies are from the Fermi level, and states are counted down to −12 eV, or −17 for Sc 3d and Al 3p. A shell may have gaps between its marks, so its centre is a mean and needn't be a level. Weight in a distant band can pull a mark far out, and the centre too.", "Densities of states are of both spins, and are converged to about 5%, except beside narrow peaks and in dips. Those at the Fermi level are averaged over about 0.1 eV, so beside a steep edge they take in its tail.", "The rest of the states lies in shells that aren't named, such as most elements' outer s, or in no orbital, as between the atoms. Most metals' empty p shells aren't projected on, so their neighbours' counts and shares take in part of that weight.", "The d shell of Sc is wide enough to take in part of the neighbours' states, so its weight in the filled states and at the Fermi level can be too high.", "These states are calculated without spin–orbit coupling, which would split Ir 5d."], "values": {"filled_shells": {"Sc 3d": {"electrons_per_atom": 2.2, "centre_eV": -2.22, "lower_mark_eV": -5.6, "upper_mark_eV": -0.4}, "Ir 5d": {"electrons_per_atom": 8.2, "centre_eV": -3.85, "lower_mark_eV": -5.7, "upper_mark_eV": -1.8}, "Al 3p": {"electrons_per_atom": 2.1, "centre_eV": -3.82, "lower_mark_eV": -7.7, "upper_mark_eV": -1.0}}, "states_at_the_fermi_level_per_eV_per_atom": 0.27, "mean_states_per_eV_per_atom_in_ranges_from_the_fermi_level": {"−1.5 to 0 eV": 0.33, "−0.3 to 0 eV": 0.29, "0 to 0.3 eV": 0.25, "0 to 1.5 eV": 0.37}, "shares_at_the_fermi_level_percent": {"Al 3p": 46, "Sc 3d": 28, "Ir 5d": 14, "the rest": 11}, "states_at_the_fermi_level_per_eV_per_atom_of_its_element": {"Sc 3d": 0.54, "Ir 5d": 0.27, "Al 3p": 0.18}}, "structure": {"cell": {"a": 4.214, "c": 6.706}, "sites": [["Sc", "1a", 0, 0, 0], ["Ir", "1b", 0, 0, 0.5], ["Al", "1c", 0.5, 0.5, 0], ["Al", "4i", 0, 0.5, 0.2978]], "relaxed_in": "r²SCAN", "starting_structure": "a calculated one from the Open Quantum Materials Database"}, "ground_state": {"method": "r²SCAN", "program": "our DFT code", "energy_above_hull_meV_per_atom": 7, "magnetic_order": "none"}, "notes_on_the_results": {"notes": ["Within 1.5 eV of the Fermi level the density of states, per eV and atom and averaged over about 0.1 eV, is highest (0.69) at the upper end of that range. Within 1.5 eV of the Fermi level it is lowest (0.25) at +0.20 eV."]}, "run_times": {"this_property": ["Our DFT code, r²SCAN single point with density of states (7 atoms, 486 k-points, 2,560-point k-mesh for the density of states): 21 s on 4 vCPUs (AMD EPYC)."]}}